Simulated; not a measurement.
{"stack_from_the_bottom_up": "Ru(0001) | Al2Mo-terminated Al5Mo(0001)", "subject": "The electrical resistance and the adhesion of a clean, sharp join of two conductors, as at the floor of a via in a chip's wiring.", "series": ["Sharp joins with Ru(0001) (what changes is the other conductor, and with it the match of the lattices)", "Sharp joins with Al2Mo-terminated Al5Mo(0001) (what changes is the other conductor, and with it the match of the lattices)"], "method": {"structure": "Plane-wave PAW r²SCAN in our DFT code, at 0 K, with a smooth cutoff centred on 450 eV and no spin–orbit coupling. The slab has 30 atoms and 20 Å², with vacuum beyond it and a dipole correction. Its crystals share one plane lattice, at which each bulk was relaxed along the normal. Each lead's outer planes keep that bulk's spacing, and the upper ones move as one block. The rest was relaxed with 36 k-points in the plane and 0.2 eV of Gaussian smearing, without spin.", "search": "The learned potentials PET-MAD-XS and PET-MAD proposed forms, in 360 relaxations and short anneals. Those varied each crystal's translation and twin, and the number of each lead's atoms at its face (by whole formula units), which come from or go to its bulk. 2 of 2 independent searches ended within 0.01 J/m² of PET-MAD's lowest. r²SCAN relaxed 4 forms, and the lowest that kept both leads' crystals whole is given, whose start PET-MAD had put 0.01 J/m² over its own. The faces, their terminations and orientation, and the repeat were chosen, and not searched. The interfaces were kept sharp, so mixing and reaction weren't tried.", "resistance": "Landauer transmission at zero bias between two semi-infinite perfect crystals, from plane-wave PAW DFT in our DFT code, in r²SCAN, PBEsol and LAK (the meta-GGA of Lebeda, Aschebrock and Kümmel), all on one structure. The junction's potential comes from a slab of 84 atoms, with about 15 Å or more of each crystal, k-points that span 38 Å or more, a Gaussian smearing of 0.1 eV and no search for lower electronic states. Each crystal's potential comes from a bulk run of its own. The plane waves fade out smoothly around 450 eV in r²SCAN, 360 eV in PBEsol and 570 eV in LAK. The conductance per area, G, is averaged over the electrons' energies at 300 K, with the atoms at rest, and is summed over 244 inequivalent k-points in r²SCAN, on a fixed mesh of 22×22. With G₁ and G₂ the perfect crystals' ballistic conductances, the specific resistance is 1/G − (1/G₁ + 1/G₂)/2, a formula that takes the arriving electrons' directions to be randomised. 1 fΩ m² is 10⁻¹⁵ Ω m².", "adhesion": "The work of adhesion parts two materials. A bare lead is left with a perfect, pure face, for which any atoms come from or go to its bulk. Each half keeps the stack's plane lattice, and was shaken and relaxed by r²SCAN, with no search for reconstructions. The energies are single points with 84 k-points and 0.15 eV of smearing, extrapolated to none, each with a search for lower electronic states, which tries other magnetic orders in r²SCAN only. PBEsol and RPBE use r²SCAN's structures, scaled evenly to their own mean volume of the two leads."}, "checks_and_errors": {"resistance": "This method missed its lab check. On sharp joins of 27 pairs of elemental metals, the main method differed from the resistances measured in cold, mostly sputtered multilayers by a factor of 1.8 on average, with 16 too high, and several off by over threefold. A magnet counted by a quarter of the sum of its two spins' resistances. Without the 4 pairs that mix most in those samples the mean factor was 1.6. Where two pairs' measurements differ by over 75%, it ordered them rightly 83% of the time. Through a layer of h-BN it was many orders of magnitude under the one measurement, whose transferred sheet may not have been in clean contact. We found no usable measurement for a conducting liner, a residue or a compound's join. As a second code, SIESTA with TBtrans repeated 88 of our smaller junctions in PBEsol, on the same structures and by the same formula. Of those, 53 had a liner or residue, and 81 were drawn at random. It gave no result on 2 more. It hadn't finished 2 more. Our DFT code's whole resistance differed from SIESTA's by a median 1.9%, and by at most 17%.", "adhesion": "Works of adhesion missed our lab check, on 12 similar pairs, nearly all with Cu. Clean cells at 0 K differed from the measurements, most of which were made hot, by 99% of their size on average (10 too high).", "our_tests_of_these_stacks": "In 12 stacks, longer leads with refined k-points moved the resistance by under 4%, but by 9% through graphene. In eight, denser k-points moved the work by under 1%. Relaxing 4 Å more of each lead moved the work by up to 3%, and the resistance by up to 4% in six joins and by 5, 9 and 21% through three crystalline films. In 12 joins drawn at random, a search of twice the effort from another seed found a form over 0.01 J/m² lower once, by 0.02 J/m². Another orientation can change both values far more. ", "limits": "A real join is often rough, mixed or contaminated. A small repeat has no widely spaced misfit dislocations, and fixes the crystals' orientation and strain."}, "layers_in_r²SCAN": {"lower Ru": {"crystal": "hcp", "surface_cells": 3, "principal_strains_in_the_plane_percent": [2.3, 2.3], "strain_along_the_normal_percent": -1.3}, "upper Al5Mo": {"crystal": "space group R-3c", "surface_cells": 1, "principal_strains_in_the_plane_percent": [-2.2, -2.2], "strain_along_the_normal_percent": 1.2, "least_angle_between_its_closest_rows_and_those_of_the_crystal_below_deg": 0}, "atoms_added_to_the_lower_and_the_upper_lead's_perfect_face": [0, 0]}, "resistance": {"by_method": {"r²SCAN": {"specific_resistance_fOhm_m2": 8.19, "conductance_per_fOhm_m2": 0.1015, "perfect_crystal's_ballistic_conductance_per_fOhm_m2": {"lower Ru": 1.65, "upper Al5Mo": 0.369}, "percent_of_channels_reflected": {"lower Ru": 93.9, "upper Al5Mo": 72.5}, "percent_that_must_reflect_for_want_of_a_channel_at_the_same_wavevector_of_this_cell": {"lower Ru": 78.0, "upper Al5Mo": 0.0}, "change_in_the_resistance_on_every_other_k_point_percent": -0.6}, "PBEsol": {"specific_resistance_fOhm_m2": 8.02, "conductance_per_fOhm_m2": 0.1035, "perfect_crystal's_ballistic_conductance_per_fOhm_m2": {"lower Ru": 1.64, "upper Al5Mo": 0.373}, "percent_of_channels_reflected": {"lower Ru": 93.7, "upper Al5Mo": 72.3}, "percent_that_must_reflect_for_want_of_a_channel_at_the_same_wavevector_of_this_cell": {"lower Ru": 77.0, "upper Al5Mo": 0.0}, "change_in_the_resistance_on_every_other_k_point_percent": -0.8}, "LAK": {"specific_resistance_fOhm_m2": 8.42, "conductance_per_fOhm_m2": 0.09903, "perfect_crystal's_ballistic_conductance_per_fOhm_m2": {"lower Ru": 1.67, "upper Al5Mo": 0.361}, "percent_of_channels_reflected": {"lower Ru": 94.1, "upper Al5Mo": 72.6}, "percent_that_must_reflect_for_want_of_a_channel_at_the_same_wavevector_of_this_cell": {"lower Ru": 79.0, "upper Al5Mo": 3.0}, "change_in_the_resistance_on_every_other_k_point_percent": 0.1}}, "range_across_methods_as_percent_of_their_mean": 4.8, "what_it_adds_to_a_via_of_10_by_10_nm_in_r²SCAN_ohm": 81.9, "specific_resistance_if_the_join_scattered_every_electron_at_random_from_r²SCAN's_leads_fOhm_m2": 1.66}, "adhesion": {"lower Ru | upper Al5Mo": {"work_of_adhesion_J_m2": {"r²SCAN": 4.75, "PBEsol": 4.98, "RPBE": 4.07}, "work_functions_of_the_parted_faces_in_r²SCAN_eV": {"lower half": 4.86, "upper half": 4.22}}}, "other_low_forms": [{"r²SCAN_energy_over_the_given_form_J_m2": 0.012, "r²SCAN_specific_resistance_fOhm_m2": 7.96, "doubts": ["Some of these results are doubtful; see the notes after them."], "notes_on_the_results": {"doubts": ["In r²SCAN: a crystal's potential in the slab strays from its bulk's by over 0.15 eV somewhere, so the slab may be too short."]}}], "with_copper_for_comparison": {"Cu(111) | Ru(0001)": {"specific_resistance_fOhm_m2": {"r²SCAN": 1.05, "PBEsol": 1.06, "LAK": 1.04}, "work_of_adhesion_J_m2": {"r²SCAN": 3.33, "PBEsol": 3.56, "RPBE": 2.57}}, "Cu(111) | Al2Mo-terminated Al5Mo(0001)": {"specific_resistance_fOhm_m2": {"r²SCAN": 7.54, "PBEsol": 7.46, "LAK": 7.54}, "work_of_adhesion_J_m2": {"r²SCAN": 2.97, "PBEsol": 3.12, "RPBE": 2.32}}}, "bonds_and_charges_in_r²SCAN": {"lower Ru | upper Al5Mo": {"spacing_of_the_two_first_layers_A": 2.17, "their_ranges_of_heights_A": [0.0, 0.32], "pairs_of_the_two_materials": {"Ru-Al": {"shortest_A": 2.62, "within_3.19_A": {"per_nm2": 30.1, "mean_A": 2.63}}, "Ru-Mo": {"shortest_A": 2.83, "within_3.48_A": {"per_nm2": 15.1, "mean_A": 2.83}}}, "atoms_at_the_interface": {"lower Ru": {"Ru": {"atoms": 3}}, "upper Al5Mo": {"Al": {"atoms": 2}, "Mo": {"atoms": 1}}}}, "the leads' deeper relaxed planes": {"lower Ru": {"Ru": {"atoms": 6}}, "upper Al5Mo": {"Al": {"atoms": 5}, "Mo": {"atoms": 1}}}}, "notes": ["In r²SCAN, PBEsol and LAK: a crystal's potential in the slab strays from its bulk's by over 0.15 eV somewhere, so the slab may be too short."], "structure": {"about": "The relaxed slab. Its first 6 atoms and its next 6 are perfect crystal, which the lower and the upper lead continue.", "cell_A": [[4.7937, 0.0, 0.0], [-2.3968, 4.1515, 0.0], [0.0, 0.0, 33.0]], "atoms_A": [["Ru", 0.0, 0.0, 8.604], ["Ru", 0.0, 2.768, 8.604], ["Ru", 2.397, 1.384, 8.604], ["Ru", -1.598, 2.768, 6.5], ["Ru", 0.799, 1.384, 6.5], ["Ru", 3.196, 0.0, 6.5], ["Al", 3.984, 1.348, 23.743], ["Al", 1.632, 2.758, 23.743], ["Al", 1.587, 0.016, 23.743], ["Al", 0.004, 2.758, 25.906], ["Mo", 2.401, 1.374, 25.952], ["Al", -2.393, 4.142, 25.999], ["Ru", -1.542, 2.761, 14.889], ["Ru", 0.783, 1.429, 14.888], ["Ru", 0.773, 4.109, 14.888], ["Ru", 0.003, -0.001, 12.811], ["Ru", 0.002, 2.767, 12.793], ["Ru", 2.4, 1.383, 12.809], ["Ru", -1.598, 2.767, 10.711], ["Ru", 0.802, 1.381, 10.711], ["Ru", 3.199, 0.002, 10.711], ["Al", -2.396, 4.147, 16.939], ["Mo", 0.0, 2.762, 17.257], ["Al", 2.398, 1.379, 16.973], ["Al", 3.153, 2.777, 19.288], ["Al", 0.808, 1.33, 19.287], ["Al", 3.234, 0.023, 19.288], ["Al", 2.399, 1.376, 21.44], ["Mo", -2.395, 4.143, 21.557], ["Al", 0.002, 2.759, 21.579]]}, "run_times": ["r²SCAN relaxation of a bulk crystal, in our DFT code (2 atoms): 7 s on 8 vCPUs (AMD EPYC).", "r²SCAN relaxation of a bulk crystal, in our DFT code (12 atoms): 18 s on 16 vCPUs (AMD EPYC).", "r²SCAN relaxation of the bulk crystals on their common plane lattice, in our DFT code (12 atoms): 46 s on 16 vCPUs (AMD EPYC).", "search for the stack's forms with the learned potentials PET-MAD-XS and PET-MAD, 2 runs (30 atoms): 174 to 175 s each on 16 vCPUs (AMD EPYC).", "r²SCAN relaxation of the stack, in our DFT code, 4 runs (30 atoms): 68 to 83 s each on 16 vCPUs (Intel Xeon).", "r²SCAN single point, in our DFT code, 4 runs (15 to 30 atoms): 88 to 291 s each on 16 vCPUs (AMD EPYC).", "r²SCAN relaxation of one of the parted halves, in our DFT code, 2 runs (15 atoms): 15 to 16 s each on 16 vCPUs (AMD EPYC, Intel Xeon).", "PBEsol relaxation of a bulk crystal, in our DFT code (2 atoms): 10 s on 8 vCPUs (AMD EPYC).", "PBEsol relaxation of a bulk crystal, in our DFT code (12 atoms): 387 s on 16 vCPUs (Intel Xeon).", "PBEsol single point, in our DFT code, 3 runs (15 to 30 atoms): 47 to 110 s each on 16 vCPUs (AMD EPYC, Intel Xeon).", "RPBE relaxation of a bulk crystal, in our DFT code (2 atoms): 7 s on 8 vCPUs (AMD EPYC).", "RPBE relaxation of a bulk crystal, in our DFT code (12 atoms): 32 s on 16 vCPUs (AMD EPYC).", "RPBE single point, in our DFT code, 3 runs (15 to 30 atoms): 64 to 189 s each on 16 vCPUs (AMD EPYC).", "r²SCAN transmission in our DFT code, 2 runs (84 atoms): 291 to 320 s each on 32 vCPUs (Intel Xeon).", "PBEsol transmission in our DFT code (84 atoms): 434 s on 32 vCPUs (Intel Xeon).", "LAK transmission in our DFT code (84 atoms): 268 s on 32 vCPUs (AMD EPYC)."]}